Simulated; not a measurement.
{"formula": "Y2NiCu3Ge4", "space_group": "P-4m2", "property": "optical response and colour of a metal", "method": {"name": "r²SCAN", "program": "dft", "known_error": "In our tests on 21 metals, its reflectance near 633 nm missed the measured one by 4 percentage points in the median, but by 19 to 28 in copper, TiN and AuAl₂, and in an earlier test by 38 in VN."}, "notes": ["The spectrum is that of independent particles, without local fields or spin–orbit coupling. The free electrons' damping isn't calculated, but taken as 0.1 eV. The transitions between bands are smeared by 0.1 eV, and their lifetimes, which would smooth peaks and dips, are left out.", "A reflectance is a flat surface's at normal incidence, and the colour is that of its mirror reflection in daylight. They and ε are means over polarisations. The film is free-standing and has that mean ε, and the sunlight is AM1.5G. The sphere is far smaller than the wavelength, and a value for a range is a mean over photon energy.", "r²SCAN puts the filled d bands of Cu too high, so any transitions from them begin too low, in a true metal by some tenths of an eV.", "The lowest plasmon is taken as the first energy at which ε₁ rises through zero with an ε₂ under 2, or under 5 if that zero is sharp. The strongest peak of energy loss can lie far higher. Over 8 eV ε₁ often grazes zero, so the plasmon can be many eV wide, and another zero could have counted. Its energy hasn't been tested against measurement."], "structure": {"cell": {"a": 4.085, "c": 9.916}, "sites": [["Y", "2g", 0, 0.5, 0.2423], ["Ni", "1a", 0, 0, 0], ["Cu", "1b", 0.5, 0.5, 0], ["Cu", "2g", 0, 0.5, 0.6356], ["Ge", "1c", 0.5, 0.5, 0.5], ["Ge", "1d", 0, 0, 0.5], ["Ge", "2g", 0, 0.5, 0.8736]], "relaxed_in": "r²SCAN", "starting_structure": "a calculated one from the Alexandria database"}, "values": {"unscreened_plasma_energy_of_free_electrons_eV": 5.02, "least_unscreened_plasma_energy_over_polarisations_eV": 4.32, "polarisation_of_plasmon_and_onset": "across c", "lowest_plasmon_eV": 15.65, "interband_onset_eV": null, "reflectance_percent": {"450 nm": 51, "550 nm": 52, "633 nm": 54, "650 nm": 54}, "permittivity_at_633_nm": {"ε1": -2.4, "ε2": 17}, "interband_ε2": {"0.5 eV": 65, "0.75 eV": 38, "1 eV": 25, "1.25 eV": 19, "1.5 eV": 19, "2 eV": 16, "3 eV": 13, "5 eV": 11}, "plasmonic_quality_−ε1/ε2_at_633_nm": 0.14, "colour_CIELAB": {"L*": 77, "a*": 1, "b*": 1, "C*": 1}, "sunlight_absorbed_by_an_opaque_piece_percent": 39, "daylight_through_a_10_nm_film_percent": 27, "width_of_hyperbolic_range_eV": 0.0, "absorption_of_a_small_sphere_in_water_um2_per_um3": {"400 to 700 nm": 17, "700 to 1350 nm": 6.6}, "mean_interband_ε2_from_800_to_2500_nm": 30}, "ground_state": {"method": "r²SCAN", "program": "dft", "energy_above_hull_meV_per_atom": 56, "magnetic_order": "none"}, "notes_on_the_results": {"notes": ["The free electrons' plasma energy is 5.02 eV (5.3 across c and 4.3 along c). The plasmon is given for light polarised across c, where the crystal conducts best. That polarisation's ε₁ first rises through zero at 4.37 eV, but with an ε₂ of 8.1 that is too damped to count as a plasmon. The lowest zero that is sharp, or has little loss, is the plasmon at 15.65 eV.", "For light polarised across c, the ε₂ of the transitions between bands is already over 1 at 0.3 eV, the lowest energy that is looked at, so no onset is given. A clear window, in which it stays under 1 just above the plasmon, is looked for only where the plasmon lies under 5 eV.", "At 633 nm, by axis, ε is −5.5 + 17i across c and 3.8 + 15i along c. Depending on the polarisation, it reflects 58% across c and 45% along c, a contrast of 13 points.", "The absorption of a small sphere of it in water has no strong, clear peak between 0.5 and 5 eV, but rises to 48 μm² per μm³ by 5 eV. The sphere's plasmon needs ε₁ near −3.5 and a small ε₂.", "From 1.56 eV to 2.83 eV, ε₁ is negative for one polarisation and positive for another, and that is the widest of several such stretches. But to count as hyperbolic it has to be larger in size than ε₂ in both, and no such range is 0.05 eV wide. Within that stretch it comes nearest at 1.76 eV, where ε is −7.3 + 19i across c and 3.8 + 13i along c."]}, "run_times": {"this_property": ["r²SCAN single point with independent-particle optics (10 atoms, 384 k-points, 192-point k-mesh for the optics, 143 bands, k·p interpolation between the k-points): 2.2 min on 4 vCPUs (Intel Xeon)."]}}